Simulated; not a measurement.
{"step": "H2O* + Cl* → HCl* + OH*", "face": "NiAl(110)", "about": "Part of a network of reactions for the thermal atomic layer deposition of NiAl on itself. The slab was cut from the crystal at rev-vdW-DF2's lattice (a = 2.881 Å), and is 6.2 Å thick, with its lowest 50% of atoms held and Al and Ni outermost. In rev-vdW-DF2 it had the lowest surface energy of 8 endings of 5 low-index faces that aren't polar, each in its smallest cell, at chemical potentials midway between those of the film's equilibria with its two neighbouring solids. In rev-vdW-DF2's tests of this slab with Cl, CO and an adatom, a finer k-mesh than the energies' moved an energy of adsorption by up to 0.02 eV (1.2%), a wider cell (where the site was the same) by 0.01 eV (1.1%), and more held layers by 0.04 eV (2.9%), where the percentages are of those energies' mean size.", "method": "Plane-wave PAW DFT in our DFT code. rev-vdW-DF2 made the structures and vibrations, from starts that learned potentials proposed, and r²SCAN+rVV10, optB88-vdW and RPBE are single points on those structures. optB88-vdW is close kin to rev-vdW-DF2, so their agreement shows little, and RPBE has no dispersion, so it binds large fragments too weakly. A star marks what is adsorbed. Each fragment is alone in its cell on a clean face, where a film that grows is crowded and rough. Energies are electronic, with no zero-point energy unless they say so. The slab is Al32Ni32, with its lowest 32 atoms held, in a cell of 0.94 nm² by 22.5 Å, with a dipole correction. Its k-mesh is 2×2 shifted for structures and 3×3 for energies, which are extrapolated from a Gaussian smearing of 0.2 eV. Each energy had a search for lower electronic states. rev-vdW-DF2's also tested for a magnet, and the other methods have spin only where it found one. Wavenumbers are with the slab held still, so by the reduced mass the stretch of a bond to one of its atoms is too low, by up to about half where that atom is much the lighter. Reactants and products are each at their lowest found, and apart, from runs that aren't among those timed here. Atoms count as bonded within 1.22 times the sum of their covalent radii plus 0.1 Å, and hollows of different stacking aren't told apart.", "search": "The learned potential PET-MAD began 18 scans and 40 guesses with the bonds half made, and refined the lowest, which it also tried at 24 other places. Another learned potential climbed from 32 copies of the lowest tops. DFT tried 3 of the lowest paths, and a lower one may exist. Moves between sites and conformers are taken to be faster than the step. One calculator jumped between all these structures, which is the likely cause of any warning on its trajectory's energy.", "known_errors": ["Against 15 barriers of small molecules on Ru, Rh, Ir and NiAl, derived from measurements (three are those of functionals that match molecular beams, one of them RPBE), the mean absolute error was 0.41 eV (46% of the mean size) in rev-vdW-DF2, 0.50 (55%) in r²SCAN+rVV10, 0.35 (39%) in optB88-vdW and 0.16 (18%) in RPBE. On average rev-vdW-DF2 put the 7 from the gas 0.56 eV (77%) too low, the 5 splittings on the surface 0.29 eV (31%) too low and the 3 recombinations 0.28 eV (22%) too high. In rev-vdW-DF2, 29 differences between them of over 0.2 eV (0.87 on average) were 58% off, and 86% had the right sign. So rev-vdW-DF2 missed our pass mark (0.2 eV and 25%, with differences under 50% off and 85% right in sign). RPBE met it. Trends between faces are barely tested. No measured case had a halogen, a precursor or a large ligand, or was on Mo or a silicide.", "A random 162 steps were searched again on PET-MAD alone, about three times as hard and from another seed. In rev-vdW-DF2 its top was over 0.1 eV lower (about 14% of a typical barrier) in 24, and that much higher in 11. Only 10 of the lower ones were converged saddles that lead to the products, and those were at most 0.5 eV lower.", "As a test of the program alone, VASP made r²SCAN+rVV10 single points on the same structures for 1099 steps of smaller fragments without spin. Its barriers differed from our DFT code's by a mean 0.004 eV (0.6% of their mean size), and by at most 0.03."], "outcome": "The top is a saddle that was converged on DFT's forces, with a negative curvature along its mode. DFT relaxations from its two sides gave the structures before and after it. Those could stop at 0.05 eV/Å, so either may be a shelf and no true minimum.", "top_above_the_reactants_eV": {"rev-vdW-DF2": 0.8, "r²SCAN+rVV10": 0.94, "optB88-vdW": 0.72, "RPBE": 0.64, "range": "0.30 eV, 39% of their mean size (0.22 eV without RPBE)"}, "reaction_energy_eV": {"rev-vdW-DF2": 0.63, "r²SCAN+rVV10": 0.79, "optB88-vdW": 0.56, "RPBE": 0.52, "range": "0.27 eV, 43% of their mean size (0.23 eV without RPBE)", "signs": "agree"}, "rates": {"about": "By transition-state theory, at kT/h over the highest in free energy of the top and the two sides, with no tunnelling, diffusion or count of equivalent paths. Where two fragments meet, a constant is per site, and is to be multiplied by both coverages. The adsorbate's atoms vibrate harmonically on a rigid slab, with imaginary modes and those under 50 cm⁻¹ raised to that, which understates the entropy of what is loosely bound.", "°C": [200, 300, 400], "forward": {"rev-vdW-DF2_zero_point_change_to_the_top_eV": -0.12, "rev-vdW-DF2_prefactor_over_the_top_at_300_°C_per_s": "2.2e+13", "log10_rate_constant_per_s": {"rev-vdW-DF2": [6.1, 7.4, 8.3], "r²SCAN+rVV10": [4.6, 6.2, 7.3], "optB88-vdW": [6.9, 8.1, 8.9], "RPBE": [7.8, 8.8, 9.5], "range": [3.2, 2.6, 2.2], "range_without_RPBE": [2.3, 1.9, 1.6]}}, "backward": {"rev-vdW-DF2_zero_point_change_to_the_top_eV": 0.02, "rev-vdW-DF2_prefactor_over_the_top_at_300_°C_per_s": "5.6e+12", "log10_rate_constant_per_s": {"rev-vdW-DF2": [10.8, 11.2, 11.4], "r²SCAN+rVV10": [11.0, 11.3, 11.5], "optB88-vdW": [10.9, 11.2, 11.4], "RPBE": [11.3, 11.6, 11.8], "range": [0.5, 0.4, 0.4], "range_without_RPBE": [0.2, 0.1, 0.1]}}}, "in_rev-vdW-DF2": {"apart": {"H2O*": "O to 1 Al", "Cl*": "Cl to 1 Al and 2 Ni", "HCl*": "no bond to the slab", "OH*": "O to 2 Al"}, "along_the_path": {"before": {"eV_against_the_top_on_the_structures_mesh": -1.04, "parting_O1–H3_Å": 1.01, "forming_H3–Cl4_Å": 2.04, "bonded": "O to 1 Al; Cl to 1 Al"}, "top": {"eV_against_the_top_on_the_structures_mesh": 0.0, "parting_O1–H3_Å": 2.36, "forming_H3–Cl4_Å": 1.3, "bonded": "O to 1 Al"}, "after": {"eV_against_the_top_on_the_structures_mesh": -0.24, "parting_O1–H3_Å": 2.86, "forming_H3–Cl4_Å": 1.34, "bonded": "O to 2 Al and 1 Ni"}}, "at_the_top": {"bonds_to_the_slab_Å": {"O1–Al(s)": [1.82]}, "own_bonds_Å": {"O1–H2": 0.98, "H3–Cl4": 1.3}, "bader_charge_e": -0.85, "bader_charges_e": {"O1": -1.36, "H2": 0.56, "H3": 0.28, "Cl4": -0.33}, "work_function_eV": {"clean": 4.89, "with_it": 5.0}, "largest_move_of_a_slab_atom_Å": 0.12, "wavenumbers_cm-1": "229i 13 26 62 74 175 263 475 512 658 2664 3618", "structure_Å": "O1 0.00 0.00 1.47; H2 0.65 0.07 2.19; H3 -2.04 0.63 2.46; Cl4 -2.77 0.82 3.53; Al(s) -0.06 1.17 0.06"}}, "notes_on_the_results": {"doubts": ["The minimum just before the top, with the reactants side by side, lies 0.24 eV below them apart, so the barrier from there is that much higher."]}, "run_times": ["a search for a fragment's poses with the learned potential PET-MAD (67 atoms): 101 s on 16 vCPUs (AMD EPYC).", "a search for a step's saddles with the learned potential PET-MAD (68 atoms): 1,590 s on 16 vCPUs (AMD EPYC).", "rev-vdW-DF2 search for a saddle and its ends in our DFT code, with the learned potential PET-MAD choosing the steps, 2 runs (68 atoms): 195 to 1,085 s each on 16 vCPUs (AMD EPYC).", "rev-vdW-DF2 relaxation of a slab in our DFT code (64 atoms): 23 s on 16 vCPUs (AMD EPYC).", "rev-vdW-DF2 single point on a slab in our DFT code, with a search for lower electronic states, 3 runs (64 to 68 atoms): 11 to 160 s each on 16 vCPUs (AMD EPYC).", "r²SCAN+rVV10 single point on a slab in our DFT code, with a search for lower electronic states, 2 runs (64 to 68 atoms): 71 to 92 s each on 16 vCPUs (AMD EPYC).", "optB88-vdW single point on a slab in our DFT code, with a search for lower electronic states, 2 runs (64 to 68 atoms): 18 to 35 s each on 16 vCPUs (AMD EPYC).", "RPBE single point on a slab in our DFT code, with a search for lower electronic states, 2 runs (64 to 68 atoms): 17 to 21 s each on 16 vCPUs (AMD EPYC).", "searches for saddles and their ends with a learned potential, and not DFT (68 atoms): 18 s on one shared H100.", "rev-vdW-DF2 force constants of an adsorbate by finite differences in our DFT code (68 atoms): 276 s on 16 vCPUs (AMD EPYC)."]}